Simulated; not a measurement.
{"formula": "NiCo2F6", "space_group": "P4_2/mnm", "property": "lattice thermal conductivity", "of": {"temperature_K": 300}, "method": {"name": "the phonons' Boltzmann equation with three-phonon, four-phonon and isotope scattering but none by spins, and wave-like tunnelling between branches, on forces from r²SCAN+U", "program": "The DFT code, phono3py 4.13 and FourPhonon 1.3, with our own scripts for the force constants", "known_error": "In our test of r²SCAN near 300 K on 44 crystals that are bonded in three dimensions, it lay typically 13% above single crystals' measured values and 50% above polycrystals', and one in ten was off by a factor of 2. None of those was a metal or a magnet, or held hydrogen."}, "notes": ["The conductivity is a mean over directions, for the perfect lattice as it is at 0 K, whether or not that survives to this temperature.", "The force constants were fitted to the forces in 66 randomly displaced supercells, with Born charges found by perturbation theory with PBEsol+U, on the crystal as relaxed in that, with a U of 3.32 eV on Co and 6.2 eV on Ni.", "The forces are those of the antiferromagnetic state that was calculated, at 0 K. Heat that the spins carry is left out, and so is their scattering of phonons. That scattering would lower the lattice's part, above all where the spins are disordered. In our test at 300 K, MnF₂, MnO and MnTe, and NiO and Fe₂O₃ with a U, came out at 0.7 to 1.4 times their measured conductivities, but Cr₂O₃ at 3.4 times.", "The strongest bonds set the cubic forces' share, which says little of a loosely held atom.", "The carriers' medians are weighted by the heat that each mode carries, and that of the free path needn't be the product of the other two. These medians follow whichever modes still carry the heat, so more scattering can raise them.", "Branches are counted from the lowest at each wavevector.", "The phonons' mesh has 405 wavevectors, and a listed mode's share of the heat is that of all its equivalent wavevectors together. The modes nearest Γ also stand for the longer waves that the mesh misses, so their shares, and those of the lowest frequencies, depend on the mesh.", "Tunnelling between branches is in the conductivity, and is left out of the shares of the heat and of the medians.", "The crystal is taken as perfectly ordered, and any mixing of its elements on one kind of site, as in a solid solution, would usually lower the conductivity, and greatly if their masses differ widely.", "An element's sites are numbered in the order in which the structure lists them.", "The heat capacity and the diffusivity too are the vibrations' alone.", "Wavevectors q are in the reciprocal axes of the conventional cell.", "The remaining notes are on the crystal's structure and ground state.", "In our tests on five chlorides and bromides, the gap in r²SCAN with a U was up to 1.5 eV too narrow. We have tested no fluoride, whose gap may be several eV too narrow.", "r²SCAN+U can choose the wrong magnetic order, or give one to a crystal that really has none."], "structure": {"cell": {"a": 4.683, "c": 9.443}, "sites": [["Ni", "2a", 0, 0, 0], ["Co", "4e", 0, 0, 0.3336], ["F", "4f", 0.3018, 0.3018, 0], ["F", "8j", 0.3048, 0.3048, 0.3359]], "relaxed_in": "r²SCAN+U (U = 2.4 eV on Ni and 2.3 eV on Co)", "starting_structure": "a calculated one from the Alexandria database"}, "values": {"conductivity_W_per_m_K": 11, "conductivity_by_axis_W_per_m_K": {"a": 9.0, "b": 9.0, "c": 14}, "isotopically_pure_conductivity_W_per_m_K": 11, "conductivity_in_100_nm_grains_W_per_m_K": 8.0, "conductivity_by_axis_within_one_100_nm_grain_W_per_m_K": {"a": 6.7, "b": 6.7, "c": 11}, "frequency_below_which_heat_is_carried_in_100_nm_grains_cm-1": {"50%": 101, "90%": 219}, "percent_of_heat_by_the_lowest_three_branches_in_100_nm_grains": 46, "lattice_thermal_diffusivity_mm2_per_s": 3.5, "isochoric_heat_capacity_MJ_per_m3_K": 3.06, "heat_carriers": {"median_free_path_nm": 22, "median_speed_km_per_s": 3.0, "median_lifetime_ps": 6.6, "percent_of_heat_capacity_that_carries_half_the_heat": 2.2}, "frequency_below_which_heat_is_carried_cm-1": {"50%": 84, "90%": 205}, "percent_of_heat_by_frequency_cm-1": {"0 to 50": 28, "50 to 100": 32, "100 to 150": 20, "150 to 200": 9, "200 to 250": 5, "250 to 300": 3, "over 300": 3}, "percent_of_heat_by_branch": {"1": 25, "2": 18, "3": 13, "4": 5, "5": 4, "6": 4, "7 to 54": 31}, "modes_that_carry_the_most_heat": [{"branch": 3, "at": "q = (1/9, 0, 1/5)", "equivalent_wavevectors": 8, "frequency_cm-1": 64, "speed_km_per_s": 6.1, "lifetime_ps": 14, "percent_of_heat": 3.3}, {"branch": 1, "at": "q = (1/9, 0, 1/5)", "equivalent_wavevectors": 8, "frequency_cm-1": 29, "speed_km_per_s": 2.8, "lifetime_ps": 63, "percent_of_heat": 3.0}, {"branch": 3, "at": "q = (0, 0, 1/5)", "equivalent_wavevectors": 2, "frequency_cm-1": 47, "speed_km_per_s": 6.7, "lifetime_ps": 37, "percent_of_heat": 2.7}, {"branch": 1, "at": "q = (1/9, 0, 0)", "equivalent_wavevectors": 4, "frequency_cm-1": 23, "speed_km_per_s": 3.0, "lifetime_ps": 79, "percent_of_heat": 2.6}, {"branch": 3, "at": "q = (1/9, 0, 0)", "equivalent_wavevectors": 4, "frequency_cm-1": 42, "speed_km_per_s": 5.2, "lifetime_ps": 21, "percent_of_heat": 2.2}, {"branch": 2, "at": "q = (1/9, 0, 0)", "equivalent_wavevectors": 4, "frequency_cm-1": 35, "speed_km_per_s": 4.4, "lifetime_ps": 27, "percent_of_heat": 1.9}, {"branch": 2, "at": "q = (1/9, 0, 1/5)", "equivalent_wavevectors": 8, "frequency_cm-1": 41, "speed_km_per_s": 4.0, "lifetime_ps": 18, "percent_of_heat": 1.7}, {"branch": 2, "at": "q = (1/9, 1/9, 1/5)", "equivalent_wavevectors": 8, "frequency_cm-1": 45, "speed_km_per_s": 3.5, "lifetime_ps": 24, "percent_of_heat": 1.7}], "heat_capacity_weighted_anharmonic_linewidth_percent_of_frequency": 2.0, "cubic_forces_at_classical_thermal_displacements_percent_of_harmonic": 21, "four_phonon_percent_of_heat_carrying_phonons_scattering": 10, "tunnelling_percent_of_conductivity": 7}, "ground_state": {"method": "r²SCAN+U", "program": "dft", "energy_above_hull_meV_per_atom": 0, "magnetic_order": "antiferromagnetic"}, "notes_on_the_results": {"notes": ["The conductivity would be 12% higher without four-phonon scattering, and unchanged in the relaxation-time approximation.", "Our own correction for the longest sound waves, which phono3py's mesh samples poorly, gives 10% of the conductivity.", "The grains' walls are taken to scatter every phonon. The conductivity in grains includes 0.72 W/(m K) of tunnelling, which was calculated again with the walls' scattering added to the modes' widths. The values by axis within one grain include tunnelling.", "Tunnelling isn't calculated again for the mean values without four-phonon scattering and with one isotope of each element, but is held at 0.72 W/(m K).", "By the fitted force constants, the lowest optical mode at Γ is 58 cm⁻¹, moving the atoms mostly perpendicular to c, with 100% of its kinetic energy on F (65% on F2 and 35% on F1); and the lowest mode of the waves that double the cell, at Z, is 53 cm⁻¹, moving the atoms mostly perpendicular to c, with 43% of its kinetic energy on Co, 37% on F (25% on F2 and 12% on F1) and 20% on Ni. A mode can be low because its atoms are heavy, so these shares needn't show which atom is held most loosely.", "A separate calculation of its harmonic spectrum, by frozen waves, found no imaginary mode at its own wavevectors."]}, "run_times": {"this_property": ["Drawing of randomly displaced supercells: 1 s on 4 vCPUs (AMD EPYC).", "r²SCAN+U single point, 70 runs (spin-polarised): from 31 s (54 atoms, 6 k-points) to 3.7 min (90 atoms, 6 k-points) on 16 vCPUs (AMD EPYC), summing to 1.8 h.", "PBEsol+U single point, 5 runs (18 atoms, spin-polarised): from 11 s (32 k-points, light settings) to 30 s (192 k-points) on 4 vCPUs (AMD EPYC), summing to 91 s.", "PBEsol+U search for the lowest filling of the orbitals, 2 runs (18 atoms, 18 k-points, spin-polarised, light settings): 7 s to 3.7 min each on 4 vCPUs.", "PBEsol+U relaxation (18 atoms, 75 k-points, spin-polarised, 5 steps): 14 s on 16 vCPUs (AMD EPYC).", "PBEsol+U single point with band energies, 2 runs (18 atoms, 192 k-points, spin-polarised): 13 s (bands at 45 k-points) and 18 s (bands at 87 k-points) on 16 vCPUs (AMD EPYC).", "PBEsol+U DFPT permittivity and Born charges with their ground state (18 atoms, 75 k-points, further k-points of its own for the field's response, spin-polarised): 95 s on 16 vCPUs (AMD EPYC).", "phono3py and FourPhonon, phonon Boltzmann transport with three-phonon scattering and randomly sampled four-phonon processes, after a fit of force constants to given forces (18 atoms, 405 three-phonon q-points): 2.8 min on 16 vCPUs (AMD EPYC).", "Together these used 31 vCPU-hours."]}}